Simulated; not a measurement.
{"material": "amorphous Si₀.₆B₀.₄O₁.₈ on 4H-SiC", "family": "amorphous insulators on GaN and silicon carbide", "design": {"channel": "4H-SiC", "host": "Si", "guest": "B", "share": 0.4, "nitrogen": 0}, "what": "one cell of amorphous Si₀.₆B₀.₄O₁.₈", "formula": "B18O81Si27", "method": "Quenched from the melt with the learned potential PET-MAD, which also gave the vibrations, and relaxed with its cell in r²SCAN (our DFT code). The gap with vibrations is from one snapshot, so its difference from the gap at rest is noisy. A gap is at Γ. It passes over one filled level for every 20 anions, and up to as many empty ones that are spread over fewer than ten atoms. The optical permittivity is from r²SCAN in VASP.", "check_against_measurements": {"summary": "Barriers for holes were compared with 18 photoemission values from three groups, mostly of simple oxides on GaN. A change of insulator within one group's values was 0.63 eV off, against 1.03 eV for predicting no change, but among the metal oxides alone it was hardly better than predicting no change. Barriers for electrons failed the same check (1.6 eV off, no better than no change), and oxynitrides, the interface's own dipole and the other properties are unchecked.", "properties": {"barrier for holes": {"bar": "missed, with an error in a change of 0.63 eV, where 0.5 was allowed and predicting no change gives 1.03", "least_change_taken_as_resolved": "0.65 eV"}}, "failed": {"barrier for electrons": "an error in a change of 1.63 eV, against a bar of 0.50 and 1.60 for predicting no change"}}, "known_limit": "Against 12 measured cases on GaN and SiC, ten of this method's conduction edges were within about 0.8 eV, as often high as low. MgO's was about 3 eV too low, and that of an oxide of Al and Ti 1.5 eV too high. So a change in the barrier for electrons between insulators was no better than predicting none.", "caveats": ["By our own rule, a cell is partly crystallised if its cations' strongest Bragg peak is over half a perfect crystal's. Glassy ones have 0.15 to 0.4 of it, and some lie between.", "The hybrid's gaps of these glasses can miss those of real films by about 2 eV either way. Silica's is 9.9 eV against a measured 8.9 (Afanas'ev and Stesmans, 2000), and MgO's barriers on GaN are 2.3 eV for holes and 0.1 for electrons, against a measured 1.2 and 2.8 (Supardan and colleagues, 2019)."], "quench_ps": 13.8, "partly_crystallised": false, "density_g_cm3": 1.927, "optical_permittivity_zz": 2.02, "gap_ev": {"r2scan": 6.423, "hse06": 7.523, "dielectric_dependent_pbe0": 10.817, "dielectric_dependent_pbe0_with_vibrations": 10.514}, "cations": {"B": {"anions_around": 2.944, "median_bond_angstrom": 1.364}, "Si": {"anions_around": 4.0, "median_bond_angstrom": 1.618}}, "largest_force_left_ev_angstrom": 0.023, "structure_from_learned_potential": {"lattice_angstrom": [[12.488, 0.0, 0.0], [0.0, 12.488, 0.0], [0.0, 0.0, 12.488]], "sites_fractional": [["O", 0.4057, 0.9224, 0.9387], ["O", 0.2914, 0.6022, 0.303], ["O", 0.846, 0.4133, 0.1413], ["O", 0.8456, 0.6973, 0.1492], ["Si", 0.6339, 0.8524, 0.0512], ["O", 0.0742, 0.2717, 0.9827], ["O", 0.5132, 0.2513, 0.5609], ["B", 0.5285, 0.342, 0.6233], ["B", 0.9157, 0.992, 0.2941], ["O", 0.1888, 0.824, 0.5796], ["O", 0.5278, 0.8318, 0.3412], ["O", 0.0835, 0.9705, 0.7012], ["Si", 0.7637, 0.4251, 0.2422], ["B", 0.6511, 0.9586, 0.6876], ["O", 0.2333, 0.8151, 0.2473], ["B", 0.118, 0.6894, 0.7673], ["O", 0.9347, 0.2481, 0.4559], ["O", 0.0775, 0.277, 0.613], ["O", 0.27, 0.0488, 0.0451], ["B", 0.074, 0.4489, 0.3708], ["O", 0.435, 0.8831, 0.5257], ["O", 0.213, 0.9538, 0.8632], ["O", 0.2241, 0.4099, 0.6883], ["Si", 0.7019, 0.8422, 0.5801], ["O", 0.3212, 0.2286, 0.6315], ["O", 0.5103, 0.3834, 0.3326], ["B", 0.8398, 0.3698, 0.0419], ["O", 0.8779, 0.6173, 0.5504], ["O", 0.2914, 0.9331, 0.3851], ["O", 0.6817, 0.8537, 0.7119], ["O", 0.0086, 0.8824, 0.8794], ["B", 0.9943, 0.7767, 0.9071], ["Si", 0.0228, 0.1522, 0.9851], ["O", 0.8511, 0.9407, 0.2414], ["O", 0.7171, 0.1228, 0.9535], ["O", 0.6043, 0.0288, 0.7563], ["B", 0.7918, 0.1935, 0.9886], ["Si", 0.3868, 0.3842, 0.3737], ["O", 0.3509, 0.2752, 0.4304], ["O", 0.3092, 0.3933, 0.272], ["O", 0.0505, 0.378, 0.8043], ["O", 0.2673, 0.5906, 0.9278], ["Si", 0.0886, 0.9722, 0.8309], ["O", 0.0524, 0.0881, 0.876], ["Si", 0.3116, 0.0088, 0.9279], ["O", 0.1177, 0.4871, 0.2789], ["O", 0.8953, 0.1603, 0.9957], ["O", 0.3585, 0.111, 0.8675], ["Si", 0.2153, 0.7842, 0.1203], ["O", 0.6337, 0.3589, 0.6449], ["Si", 0.4178, 0.7979, 0.9709], ["O", 0.54, 0.7757, 0.0036], ["Si", 0.4292, 0.2183, 0.8742], ["O", 0.5751, 0.1288, 0.0817], ["Si", 0.1671, 0.0079, 0.1124], ["Si", 0.0601, 0.2594, 0.485], ["O", 0.2149, 0.6336, 0.499], ["O", 0.8219, 0.815, 0.5401], ["O", 0.386, 0.7248, 0.8688], ["O", 0.6122, 0.767, 0.5229], ["O", 0.6917, 0.1823, 0.6937], ["O", 0.0935, 0.4883, 0.9828], ["O", 0.4597, 0.2535, 0.9948], ["Si", 0.3503, 0.9748, 0.493], ["Si", 0.8967, 0.7254, 0.4812], ["O", 0.6452, 0.3959, 0.2003], ["O", 0.8424, 0.4168, 0.5375], ["Si", 0.0337, 0.3857, 0.9328], ["Si", 0.8236, 0.3143, 0.4612], ["O", 0.3342, 0.776, 0.0689], ["O", 0.0666, 0.9685, 0.4925], ["O", 0.7626, 0.2936, 0.0202], ["Si", 0.1868, 0.5664, 0.025], ["O", 0.7362, 0.2451, 0.5243], ["O", 0.2606, 0.0072, 0.5822], ["B", 0.6378, 0.0734, 0.0106], ["Si", 0.2417, 0.4977, 0.2413], ["B", 0.2936, 0.6687, 0.857], ["O", 0.0671, 0.0858, 0.0885], ["O", 0.7487, 0.801, 0.0223], ["O", 0.4204, 0.6876, 0.455], ["O", 0.5366, 0.2018, 0.8026], ["O", 0.5024, 0.2747, 0.1769], ["O", 0.0757, 0.6776, 0.6679], ["O", 0.1115, 0.1464, 0.4489], ["B", 0.2408, 0.9163, 0.2907], ["Si", 0.4993, 0.7902, 0.4611], ["O", 0.67, 0.9719, 0.5774], ["B", 0.5158, 0.2204, 0.0827], ["Si", 0.3331, 0.3401, 0.7001], ["O", 0.4428, 0.4006, 0.6596], ["O", 0.1501, 0.677, 0.0865], ["O", 0.366, 0.4851, 0.4547], ["Si", 0.7883, 0.6737, 0.2631], ["O", 0.6687, 0.7214, 0.2772], ["O", 0.1128, 0.3566, 0.4168], ["O", 0.6088, 0.8706, 0.177], ["O", 0.2273, 0.6922, 0.7738], ["O", 0.9916, 0.5042, 0.4162], ["O", 0.1446, 0.8846, 0.0751], ["O", 0.2537, 0.5034, 0.1145], ["O", 0.9836, 0.0527, 0.345], ["B", 0.8403, 0.7509, 0.0536], ["B", 0.5529, 0.3502, 0.2365], ["B", 0.0552, 0.0551, 0.4295], ["O", 0.0282, 0.4775, 0.6219], ["Si", 0.1283, 0.7137, 0.5538], ["O", 0.7755, 0.5465, 0.2817], ["O", 0.9266, 0.7449, 0.9858], ["O", 0.0538, 0.6984, 0.856], ["O", 0.7918, 0.3446, 0.3399], ["O", 0.0257, 0.7429, 0.4798], ["O", 0.196, 0.0038, 0.2395], ["O", 0.6256, 0.9676, 0.9957], ["B", 0.6106, 0.1383, 0.7524], ["B", 0.6034, 0.8081, 0.2654], ["O", 0.9081, 0.3978, 0.9614], ["O", 0.4143, 0.0861, 0.4836], ["B", 0.6871, 0.2629, 0.6201], ["Si", 0.9361, 0.5042, 0.5348], ["Si", 0.0955, 0.3854, 0.6836], ["Si", 0.148, 0.9453, 0.5928], ["Si", 0.3965, 0.2051, 0.5273], ["Si", 0.3236, 0.6062, 0.4299], ["O", 0.355, 0.3124, 0.8248], ["O", 0.8626, 0.7191, 0.3579]]}, "structure_after_r2scan": {"lattice_angstrom": [[12.466, 0.144, 0.223], [0.144, 12.731, -0.707], [0.223, -0.707, 12.254]], "sites_fractional": [["O", 0.4112, 0.8891, 0.877], ["O", 0.2994, 0.604, 0.3088], ["O", 0.8539, 0.3726, 0.1549], ["O", 0.8487, 0.698, 0.1448], ["Si", 0.6239, 0.84, 0.0502], ["O", 0.071, 0.2842, 0.9996], ["O", 0.5028, 0.2678, 0.5496], ["B", 0.5145, 0.3488, 0.6332], ["B", 0.9144, 0.9716, 0.3015], ["O", 0.1844, 0.8381, 0.5654], ["O", 0.5115, 0.8129, 0.3478], ["O", 0.072, 0.9822, 0.7016], ["Si", 0.7592, 0.4196, 0.2417], ["B", 0.6589, 0.9722, 0.7012], ["O", 0.2448, 0.8233, 0.2316], ["B", 0.1212, 0.6976, 0.7699], ["O", 0.9298, 0.2661, 0.4348], ["O", 0.064, 0.302, 0.5981], ["O", 0.3072, 0.0267, 0.0239], ["B", 0.0824, 0.4479, 0.3787], ["O", 0.4287, 0.8973, 0.5358], ["O", 0.2142, 0.9435, 0.8436], ["O", 0.2116, 0.417, 0.7055], ["Si", 0.6946, 0.8458, 0.5839], ["O", 0.305, 0.2432, 0.6096], ["O", 0.5094, 0.3841, 0.3257], ["B", 0.8448, 0.3407, 0.0457], ["O", 0.8792, 0.6284, 0.568], ["O", 0.2966, 0.9322, 0.3855], ["O", 0.6854, 0.8692, 0.7206], ["O", 0.008, 0.8958, 0.8811], ["B", 0.9987, 0.7972, 0.9159], ["Si", 0.0476, 0.1611, 0.012], ["O", 0.8438, 0.9127, 0.2689], ["O", 0.7594, 0.0694, 0.0237], ["O", 0.626, 0.0532, 0.7766], ["B", 0.8218, 0.1558, 0.0295], ["Si", 0.383, 0.3846, 0.3626], ["O", 0.3536, 0.2739, 0.4058], ["O", 0.3116, 0.3984, 0.2581], ["O", 0.0409, 0.3648, 0.8113], ["O", 0.2604, 0.5717, 0.9162], ["Si", 0.0892, 0.9768, 0.8311], ["O", 0.0679, 0.0943, 0.8928], ["Si", 0.326, 0.9865, 0.894], ["O", 0.1222, 0.4958, 0.2931], ["O", 0.9269, 0.1425, 0.0553], ["O", 0.3681, 0.0861, 0.8365], ["Si", 0.22, 0.7951, 0.1022], ["O", 0.6183, 0.3656, 0.6588], ["Si", 0.4228, 0.7803, 0.9333], ["O", 0.5432, 0.7688, 0.9736], ["Si", 0.4109, 0.205, 0.8606], ["O", 0.5824, 0.1424, 0.026], ["Si", 0.2056, 0.016, 0.1071], ["Si", 0.0544, 0.2683, 0.4677], ["O", 0.2081, 0.6364, 0.5067], ["O", 0.8119, 0.8123, 0.5319], ["O", 0.3937, 0.6798, 0.848], ["O", 0.6009, 0.7721, 0.5323], ["O", 0.6861, 0.1928, 0.6829], ["O", 0.0796, 0.4955, 0.9891], ["O", 0.4292, 0.2408, 0.9888], ["Si", 0.3491, 0.9856, 0.4953], ["Si", 0.8934, 0.7164, 0.4824], ["O", 0.6515, 0.367, 0.1935], ["O", 0.8481, 0.428, 0.5648], ["Si", 0.0254, 0.3859, 0.9431], ["Si", 0.8212, 0.3363, 0.4683], ["O", 0.334, 0.784, 0.0345], ["O", 0.0635, 0.9818, 0.4899], ["O", 0.7855, 0.2538, 0.0116], ["Si", 0.1806, 0.5684, 0.0218], ["O", 0.7355, 0.2646, 0.5231], ["O", 0.2524, 0.0225, 0.585], ["B", 0.6505, 0.058, 0.0249], ["Si", 0.2431, 0.5034, 0.2409], ["B", 0.2934, 0.6386, 0.8434], ["O", 0.1238, 0.1143, 0.1004], ["O", 0.744, 0.7932, 0.0275], ["O", 0.413, 0.6897, 0.4772], ["O", 0.5215, 0.2129, 0.7876], ["O", 0.4971, 0.2653, 0.1647], ["O", 0.073, 0.7135, 0.6754], ["O", 0.1034, 0.1502, 0.4372], ["B", 0.2636, 0.9225, 0.2817], ["Si", 0.4882, 0.7913, 0.4735], ["O", 0.6658, 0.9739, 0.5871], ["B", 0.5048, 0.2152, 0.0601], ["Si", 0.3156, 0.3396, 0.707], ["O", 0.4267, 0.4011, 0.6855], ["O", 0.1524, 0.6891, 0.0772], ["O", 0.3584, 0.4861, 0.4556], ["Si", 0.7879, 0.6671, 0.255], ["O", 0.6786, 0.7339, 0.2888], ["O", 0.1181, 0.3489, 0.3966], ["O", 0.5807, 0.8393, 0.1756], ["O", 0.2268, 0.6668, 0.7649], ["O", 0.0049, 0.4999, 0.4466], ["O", 0.1537, 0.9, 0.0716], ["O", 0.2441, 0.5131, 0.1128], ["O", 0.9887, 0.0382, 0.3319], ["B", 0.8411, 0.7578, 0.0589], ["B", 0.5531, 0.3379, 0.2277], ["B", 0.0531, 0.0569, 0.4221], ["O", 0.0202, 0.5008, 0.6629], ["Si", 0.1226, 0.7287, 0.5544], ["O", 0.7535, 0.5449, 0.2398], ["O", 0.9313, 0.7776, 0.9993], ["O", 0.0648, 0.7153, 0.8681], ["O", 0.7797, 0.3852, 0.3617], ["O", 0.0198, 0.7437, 0.4802], ["O", 0.2452, 0.0123, 0.2313], ["O", 0.6097, 0.9605, 0.0242], ["B", 0.6108, 0.1545, 0.7497], ["B", 0.5925, 0.7948, 0.2695], ["O", 0.8975, 0.3929, 0.9701], ["O", 0.4114, 0.0917, 0.4754], ["B", 0.6799, 0.2756, 0.6213], ["Si", 0.9391, 0.5153, 0.5642], ["Si", 0.084, 0.3963, 0.6948], ["Si", 0.1421, 0.959, 0.5886], ["Si", 0.3914, 0.2161, 0.5082], ["Si", 0.3216, 0.6074, 0.4393], ["O", 0.3241, 0.2885, 0.8216], ["O", 0.8656, 0.6795, 0.3577]]}, "run_times": ["r²SCAN and HSE06 on the channel's crystal in our DFT code (8 atoms): 8 s on 16 vCPUs (Intel Xeon).", "melt, quench and vibrations of the glass with PET-MAD, 6 runs (126 atoms): 2,717 to 3,313 s each on 4 vCPUs (AMD EPYC).", "r²SCAN relaxation of the glass in our DFT code, 6 runs (126 atoms): 132 to 753 s each on 16 vCPUs (AMD EPYC, Intel Xeon).", "levels of the glass in our DFT code, once with HSE06 and twice with dielectric-dependent PBE0, 6 runs (126 atoms): 256 to 640 s each on 16 vCPUs (AMD EPYC, Intel Xeon).", "melt and quench of the insulator on the channel with PET-MAD, 10 runs (292 atoms): 776 to 1,796 s each on 16 vCPUs (AMD EPYC, Intel Xeon).", "r²SCAN relaxation of the stack in our DFT code, 10 runs (388 atoms): 142 to 260 s each on 16 vCPUs (AMD EPYC, Intel Xeon)."]}